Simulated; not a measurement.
{"material": "amorphous Ca₀.₇Si₀.₃O₁.₃ on InP", "family": "amorphous insulators on silicon, germanium and other cubic channels", "design": {"channel": "InP", "host": "Ca", "guest": "Si", "share": 0.3, "nitrogen": 0}, "what": "one cell of amorphous Ca₀.₇Si₀.₃O₁.₃", "formula": "Ca35O65Si15", "method": "Quenched from the melt with the learned potential PET-MAD, which also gave the vibrations, and relaxed with its cell in r²SCAN (our DFT code). The gap with vibrations is from one snapshot, so its difference from the gap at rest is noisy. A gap is at Γ. It passes over one filled level for every 20 anions, and up to as many empty ones that are spread over fewer than ten atoms. Our DFT code is version 0.2.0, and VASP is version 6.6.1, in our patched build r10. PET-MAD gives forces in two ways, as the gradient of its energy and by a quicker direct prediction, which needn't agree with it. This cell was quenched with the gradient, and the glasses in the method's own check against measurements with the direct forces. The optical permittivity is from r²SCAN in VASP.", "check_against_measurements": {"summary": "This method failed its check, against internal photoemission from one group on 12 channels and photoemission from seven groups on silicon. Between channels, a change in the insulator's conduction edge over the channel's valence edge was 0.68 eV off (root mean square), where 0.5 was allowed and predicting no change gives 0.70. A change of insulator was 0.69 eV off for electrons, against 0.64, and 0.87 for holes, against 0.92. Without silica, both were about twice as far off as predicting no change. Against internal photoemission, the conduction edges of insulators other than silica lay 0.5 eV too low on silicon, on average, and 0.5 eV too high on germanium. Barriers for holes were 0.7 eV too high on average, and Al₂O₃'s and HfO₂'s on silicon 0.9 to 2.3 eV too high. Nine of the alloy channels weren't compared, SiGe among them. The channel's gap, which the barrier for electrons subtracts, is unchecked, as are the density, the permittivity and the bonds.", "properties": {}}, "caveats": ["By our own rule, a cell is partly crystallised if its cations' strongest Bragg peak is over half a perfect crystal's. Glassy ones have 0.15 to 0.4 of it, and some lie between.", "The hybrid's gaps of these glasses can miss those of real films by about 2 eV either way. Silica's is 9.9 eV against a measured 8.9 (Afanas'ev and Stesmans, 2000)."], "quench_ps": 13.8, "partly_crystallised": false, "density_g_cm3": 2.847, "optical_permittivity_zz": 2.852, "gap_ev": {"r2scan": 3.98, "hse06": 4.986, "dielectric_dependent_pbe0": 6.628, "dielectric_dependent_pbe0_with_vibrations": 6.618}, "cations": {"Ca": {"anions_around": 5.686, "median_bond_angstrom": 2.371}, "Si": {"anions_around": 4.0, "median_bond_angstrom": 1.634}}, "largest_force_left_ev_angstrom": 0.04, "structure_from_learned_potential": {"lattice_angstrom": [[11.919, 0.0, 0.0], [0.0, 11.919, 0.0], [0.0, 0.0, 11.919]], "sites_fractional": [["O", 0.2616, 0.6341, 0.6464], ["O", 0.64, 0.0666, 0.2699], ["O", 0.3675, 0.2916, 0.4088], ["O", 0.3718, 0.446, 0.6527], ["Ca", 0.8342, 0.8704, 0.5852], ["O", 0.76, 0.4006, 0.063], ["O", 0.3259, 0.2414, 0.9389], ["Ca", 0.0762, 0.9377, 0.4164], ["Ca", 0.5921, 0.9005, 0.3376], ["Ca", 0.0589, 0.926, 0.7988], ["O", 0.9356, 0.7852, 0.9739], ["Ca", 0.9154, 0.096, 0.6399], ["Ca", 0.5796, 0.0679, 0.5748], ["Si", 0.2262, 0.959, 0.6245], ["Ca", 0.5353, 0.723, 0.9591], ["O", 0.1598, 0.4583, 0.5675], ["Ca", 0.7695, 0.5735, 0.7504], ["Si", 0.9806, 0.6747, 0.9113], ["Ca", 0.2025, 0.2653, 0.5079], ["Ca", 0.6132, 0.4551, 0.9625], ["O", 0.3436, 0.7117, 0.028], ["O", 0.8404, 0.3494, 0.3953], ["O", 0.7533, 0.1188, 0.0101], ["O", 0.4916, 0.9731, 0.7089], ["Ca", 0.7769, 0.1537, 0.3979], ["Ca", 0.0727, 0.8669, 0.0895], ["O", 0.7522, 0.8396, 0.2272], ["O", 0.5934, 0.7099, 0.4226], ["O", 0.7244, 0.7092, 0.6047], ["O", 0.6991, 0.4993, 0.2993], ["O", 0.8954, 0.0011, 0.4565], ["Ca", 0.7752, 0.6041, 0.4537], ["O", 0.1026, 0.9063, 0.606], ["Si", 0.2826, 0.5158, 0.5739], ["Si", 0.0283, 0.6954, 0.3148], ["O", 0.2085, 0.0175, 0.0998], ["Ca", 0.1408, 0.1795, 0.9749], ["Ca", 0.2751, 0.3813, 0.8162], ["O", 0.9618, 0.2215, 0.03], ["O", 0.0914, 0.6259, 0.9877], ["O", 0.2455, 0.0019, 0.7485], ["O", 0.298, 0.0875, 0.2971], ["O", 0.4581, 0.07, 0.9553], ["O", 0.6724, 0.4394, 0.5095], ["Ca", 0.2282, 0.7062, 0.8554], ["Si", 0.672, 0.7923, 0.1314], ["O", 0.2669, 0.8845, 0.3734], ["Si", 0.19, 0.0982, 0.2082], ["O", 0.5418, 0.2814, 0.9202], ["O", 0.8702, 0.944, 0.7461], ["Si", 0.35, 0.5756, 0.0318], ["Si", 0.8756, 0.1269, 0.0736], ["Ca", 0.5981, 0.0275, 0.0859], ["Si", 0.1103, 0.558, 0.1066], ["O", 0.0178, 0.4626, 0.1231], ["Si", 0.0883, 0.2412, 0.7399], ["O", 0.3389, 0.5401, 0.8986], ["O", 0.1876, 0.2266, 0.1618], ["O", 0.4537, 0.0135, 0.4276], ["O", 0.2207, 0.237, 0.7004], ["Ca", 0.5525, 0.6138, 0.2465], ["Ca", 0.657, 0.2349, 0.7751], ["O", 0.6312, 0.289, 0.3472], ["Ca", 0.4493, 0.5994, 0.738], ["O", 0.9304, 0.0015, 0.0688], ["O", 0.0873, 0.3347, 0.8416], ["O", 0.9, 0.5379, 0.5841], ["O", 0.0451, 0.1231, 0.7951], ["O", 0.2467, 0.0485, 0.516], ["O", 0.3385, 0.5468, 0.4536], ["O", 0.9212, 0.6118, 0.3235], ["Si", 0.433, 0.8549, 0.697], ["O", 0.0391, 0.7059, 0.7913], ["Ca", 0.491, 0.3542, 0.5331], ["Ca", 0.271, 0.3743, 0.2714], ["Ca", 0.8289, 0.5457, 0.1541], ["Ca", 0.8203, 0.9263, 0.9252], ["O", 0.5095, 0.2176, 0.6591], ["O", 0.6006, 0.5972, 0.8402], ["Ca", 0.8802, 0.9677, 0.2601], ["Ca", 0.381, 0.1315, 0.764], ["O", 0.7496, 0.1721, 0.5952], ["Ca", 0.062, 0.6233, 0.6263], ["O", 0.488, 0.2111, 0.1205], ["Ca", 0.3275, 0.92, 0.9835], ["O", 0.85, 0.1609, 0.2065], ["O", 0.0937, 0.69, 0.4355], ["O", 0.2433, 0.5151, 0.1037], ["Ca", 0.0099, 0.4636, 0.4366], ["Si", 0.709, 0.3935, 0.3856], ["O", 0.6811, 0.6588, 0.1055], ["Ca", 0.0082, 0.2808, 0.2201], ["O", 0.3245, 0.8616, 0.6083], ["O", 0.0039, 0.8241, 0.2797], ["Si", 0.6167, 0.7669, 0.5438], ["O", 0.6538, 0.8965, 0.5231], ["O", 0.4061, 0.7908, 0.814], ["Si", 0.4496, 0.2057, 0.9882], ["O", 0.5414, 0.8091, 0.1761], ["Ca", 0.6832, 0.2612, 0.1512], ["O", 0.5062, 0.7576, 0.626], ["O", 0.01, 0.2639, 0.6287], ["O", 0.8898, 0.5759, 0.9022], ["Ca", 0.2845, 0.7273, 0.4682], ["Ca", 0.9041, 0.3826, 0.9312], ["Ca", 0.4783, 0.1752, 0.308], ["O", 0.0763, 0.0681, 0.2761], ["O", 0.7684, 0.3836, 0.7853], ["O", 0.4673, 0.5348, 0.0872], ["Si", 0.322, 0.0023, 0.4035], ["O", 0.6675, 0.8608, 0.0111], ["O", 0.1679, 0.862, 0.9316], ["O", 0.1153, 0.3428, 0.3572], ["O", 0.1084, 0.6505, 0.2089], ["Ca", 0.8336, 0.3555, 0.6085]]}, "structure_after_r2scan": {"lattice_angstrom": [[11.619, 0.095, -0.138], [0.095, 12.604, 0.161], [-0.138, 0.161, 11.409]], "sites_fractional": [["O", 0.2713, 0.6258, 0.6359], ["O", 0.6369, 0.0768, 0.2644], ["O", 0.3762, 0.2965, 0.41], ["O", 0.3904, 0.45, 0.6405], ["Ca", 0.8508, 0.862, 0.585], ["O", 0.7594, 0.4013, 0.0702], ["O", 0.3223, 0.2582, 0.9268], ["Ca", 0.0805, 0.9145, 0.417], ["Ca", 0.5903, 0.9165, 0.3435], ["Ca", 0.0512, 0.9436, 0.8201], ["O", 0.9384, 0.7971, 0.961], ["Ca", 0.9282, 0.09, 0.62], ["Ca", 0.6031, 0.0566, 0.6011], ["Si", 0.2241, 0.9655, 0.642], ["Ca", 0.5329, 0.7112, 0.9645], ["O", 0.1766, 0.462, 0.5456], ["Ca", 0.7723, 0.5681, 0.7542], ["Si", 0.9759, 0.6805, 0.9199], ["Ca", 0.2065, 0.2732, 0.4925], ["Ca", 0.6055, 0.4486, 0.9607], ["O", 0.3541, 0.6759, 0.0501], ["O", 0.8479, 0.3522, 0.3739], ["O", 0.7466, 0.1173, 0.9869], ["O", 0.4933, 0.9626, 0.7284], ["Ca", 0.779, 0.1568, 0.384], ["Ca", 0.0827, 0.8804, 0.0934], ["O", 0.742, 0.8576, 0.2246], ["O", 0.5894, 0.7171, 0.4229], ["O", 0.7306, 0.7053, 0.6106], ["O", 0.689, 0.5024, 0.2985], ["O", 0.8967, 0.9917, 0.447], ["Ca", 0.7693, 0.5955, 0.4577], ["O", 0.0934, 0.928, 0.6216], ["Si", 0.3004, 0.5196, 0.5535], ["Si", 0.0261, 0.6942, 0.3209], ["O", 0.2202, 0.0255, 0.0817], ["Ca", 0.1376, 0.1847, 0.9635], ["Ca", 0.2687, 0.3903, 0.7967], ["O", 0.9502, 0.228, 0.0077], ["O", 0.086, 0.6381, 0.0112], ["O", 0.2496, 0.0078, 0.7704], ["O", 0.2932, 0.0901, 0.3032], ["O", 0.4529, 0.0913, 0.963], ["O", 0.6794, 0.4263, 0.5075], ["Ca", 0.2298, 0.703, 0.8756], ["Si", 0.6494, 0.8066, 0.138], ["O", 0.2801, 0.8929, 0.3844], ["Si", 0.187, 0.0861, 0.2003], ["O", 0.5538, 0.2778, 0.9523], ["O", 0.8645, 0.955, 0.7384], ["Si", 0.3524, 0.549, 0.0405], ["Si", 0.875, 0.1284, 0.0511], ["Ca", 0.5949, 0.0203, 0.0819], ["Si", 0.1066, 0.554, 0.1225], ["O", 0.005, 0.4693, 0.1249], ["Si", 0.0879, 0.2453, 0.7233], ["O", 0.3423, 0.5287, 0.8983], ["O", 0.161, 0.2083, 0.1586], ["O", 0.4606, 0.0237, 0.4439], ["O", 0.2256, 0.2422, 0.6921], ["Ca", 0.5205, 0.5977, 0.2724], ["Ca", 0.6774, 0.2268, 0.809], ["O", 0.6362, 0.2919, 0.3343], ["Ca", 0.4498, 0.5998, 0.735], ["O", 0.939, 0.0126, 0.0373], ["O", 0.0783, 0.3392, 0.8205], ["O", 0.9044, 0.5228, 0.5846], ["O", 0.0472, 0.1334, 0.7843], ["O", 0.2511, 0.0495, 0.5302], ["O", 0.3604, 0.5667, 0.4362], ["O", 0.9145, 0.6189, 0.3289], ["Si", 0.4347, 0.8517, 0.7087], ["O", 0.0382, 0.6859, 0.7934], ["Ca", 0.5092, 0.3374, 0.5449], ["Ca", 0.2842, 0.3406, 0.2337], ["Ca", 0.8106, 0.5553, 0.1485], ["Ca", 0.8068, 0.9236, 0.9171], ["O", 0.5305, 0.2046, 0.6791], ["O", 0.6032, 0.5923, 0.8447], ["Ca", 0.8842, 0.9677, 0.2497], ["Ca", 0.381, 0.1387, 0.7634], ["O", 0.7601, 0.1726, 0.5837], ["Ca", 0.0674, 0.6079, 0.625], ["O", 0.4408, 0.2327, 0.1387], ["Ca", 0.3338, 0.9386, 0.9559], ["O", 0.8534, 0.1522, 0.191], ["O", 0.0876, 0.7131, 0.4502], ["O", 0.2344, 0.4973, 0.1044], ["Ca", 0.0133, 0.458, 0.4193], ["Si", 0.7118, 0.3923, 0.3741], ["O", 0.6462, 0.6775, 0.1358], ["Ca", 0.9886, 0.2947, 0.2073], ["O", 0.3144, 0.8635, 0.6268], ["O", 0.0051, 0.8115, 0.2634], ["Si", 0.6211, 0.7679, 0.548], ["O", 0.6604, 0.8903, 0.5327], ["O", 0.4061, 0.7847, 0.827], ["Si", 0.4382, 0.2174, 0.9986], ["O", 0.523, 0.8586, 0.1695], ["Ca", 0.6711, 0.2584, 0.1353], ["O", 0.5049, 0.7626, 0.6297], ["O", 0.0152, 0.2617, 0.6], ["O", 0.8777, 0.5907, 0.9264], ["Ca", 0.2985, 0.7353, 0.4735], ["Ca", 0.9078, 0.3964, 0.9363], ["Ca", 0.4812, 0.1757, 0.3197], ["O", 0.0817, 0.0242, 0.259], ["O", 0.7657, 0.3846, 0.7929], ["O", 0.464, 0.4947, 0.1056], ["Si", 0.326, 0.0079, 0.4151], ["O", 0.6569, 0.8529, 0.0011], ["O", 0.1763, 0.8541, 0.9349], ["O", 0.1199, 0.3445, 0.3346], ["O", 0.117, 0.6234, 0.2418], ["Ca", 0.8367, 0.3495, 0.6104]]}, "run_times": ["r²SCAN and HSE06 on the channel's crystal in our DFT code (8 atoms): 28 s on 16 vCPUs (AMD EPYC).", "melt and quench of the insulator on the channel with PET-MAD, 10 runs (254 atoms): 796 to 2,909 s each on 16 vCPUs (AMD EPYC, Intel Xeon).", "r²SCAN relaxation of the stack in our DFT code, 10 runs (254 atoms): 269 to 542 s each on 16 vCPUs (AMD EPYC, Intel Xeon).", "melt, quench and vibrations of the glass with PET-MAD, on its energy's gradient, 6 runs (115 atoms): 4,352 to 6,070 s each on 4 vCPUs (AMD EPYC).", "r²SCAN relaxation of the glass in our DFT code, 6 runs (115 atoms): 104 to 885 s each on 16 vCPUs (AMD EPYC, Intel Xeon).", "levels of the glass in our DFT code, once with HSE06 and twice with dielectric-dependent PBE0, 6 runs (115 atoms): 193 to 770 s each on 16 vCPUs (AMD EPYC, Intel Xeon)."]}